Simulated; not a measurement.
{"formula": "Sr2Cu4BiAs3", "space_group": "P-4m2", "property": "optical response and colour of a metal", "method": {"name": "r²SCAN", "program": "dft", "known_error": "In our tests on 21 metals, its reflectance near 633 nm missed the measured one by 4 percentage points in the median, but by 19 to 28 in copper, TiN and AuAl₂, and in an earlier test by 38 in VN."}, "notes": ["The spectrum is that of independent particles, without local fields or spin–orbit coupling. The free electrons' damping isn't calculated, but taken as 0.1 eV. The transitions between bands are smeared by 0.1 eV, and their lifetimes, which would smooth peaks and dips, are left out.", "A reflectance is a flat surface's at normal incidence, and the colour is that of its mirror reflection in daylight. They and ε are means over polarisations. The film is free-standing and has that mean ε, and the sunlight is AM1.5G. The sphere is far smaller than the wavelength, and a value for a range is a mean over photon energy. The dip is the lowest clear local minimum from 390 to 750 nm, and its place is only rough.", "r²SCAN puts the filled d bands of Cu too high, so any transitions from them begin too low, in a true metal by some tenths of an eV.", "The lowest plasmon is taken as the first energy at which ε₁ rises through zero with an ε₂ under 2, or under 5 if that zero is sharp. The strongest peak of energy loss can lie far higher. Over 8 eV ε₁ often grazes zero, so the plasmon can be many eV wide, and another zero could have counted. Its energy hasn't been tested against measurement."], "structure": {"cell": {"a": 4.371, "c": 10.5}, "sites": [["Sr", "2g", 0, 0.5, 0.2281], ["Cu", "1a", 0, 0, 0], ["Cu", "1b", 0.5, 0.5, 0], ["Cu", "2g", 0, 0.5, 0.6483], ["Bi", "1c", 0.5, 0.5, 0.5], ["As", "1d", 0, 0, 0.5], ["As", "2g", 0, 0.5, 0.8752]], "relaxed_in": "r²SCAN", "starting_structure": "a calculated one from the Alexandria database"}, "values": {"unscreened_plasma_energy_of_free_electrons_eV": 4.39, "least_unscreened_plasma_energy_over_polarisations_eV": 1.49, "polarisation_of_plasmon_and_onset": "across c", "lowest_plasmon_eV": 13.83, "interband_onset_eV": null, "reflectance_percent": {"450 nm": 42, "550 nm": 37, "633 nm": 29, "650 nm": 30}, "permittivity_at_633_nm": {"ε1": 7.1, "ε2": 4.5}, "dip_in_reflectance": {"wavelength_nm": 630, "reflectance_percent": 29}, "interband_ε2": {"0.5 eV": 45, "0.75 eV": 23, "1 eV": 13, "1.25 eV": 8.2, "1.5 eV": 5.5, "2 eV": 4.6, "3 eV": 16, "5 eV": 7.6}, "colour_CIELAB": {"L*": 66, "a*": -4, "b*": -7, "C*": 9}, "sunlight_absorbed_by_an_opaque_piece_percent": 49, "daylight_through_a_10_nm_film_percent": 40, "width_of_hyperbolic_range_eV": 0.73, "absorption_of_a_small_sphere_in_water_um2_per_um3": {"400 to 700 nm": 14, "700 to 1350 nm": 8.9}, "mean_interband_ε2_from_800_to_2500_nm": 16}, "ground_state": {"method": "r²SCAN", "program": "dft", "energy_above_hull_meV_per_atom": 65, "magnetic_order": "none"}, "notes_on_the_results": {"notes": ["The free electrons' plasma energy is 4.39 eV (5.3 across c and 1.5 along c). The plasmon is given for light polarised across c, where the crystal conducts best. That polarisation's ε₁ first rises through zero at 1.88 eV, but with an ε₂ of 4.5 that is too damped to count as a plasmon. With such a loss a zero counts only if its width is under a fifth of its energy, and this one's width is 0.39 eV. The lowest zero that is sharp, or has little loss, is the plasmon at 13.83 eV.", "Up to 8 eV, the mean ε₂ of the transitions between bands has a local peak of 16 at 3.1 eV. For light polarised across c, the ε₂ of the transitions between bands is already over 1 at 0.3 eV, the lowest energy that is looked at, so no onset is given. A clear window, in which it stays under 1 just above the plasmon, is looked for only where the plasmon lies under 5 eV.", "At 633 nm, by axis, ε is 1.7 + 4.8i across c and 18 + 4.1i along c. Depending on the polarisation, it reflects 24% across c and 39% along c, a contrast of 14 points by the unrounded values.", "Between 0.5 and 5 eV, a small sphere of it in water absorbs with its most prominent peak at 1.76 eV, where its cross-section for each volume is 27 μm² per μm³ and ε is −2.9 + 4.7i for the polarisation that absorbs most. By 5 eV that cross-section has risen further, to 64. The sphere's plasmon needs ε₁ near −3.5 and a small ε₂.", "From 0.93 eV to 1.66 eV the crystal is hyperbolic: ε₁ is negative for one polarisation and positive for another, and in both larger in size than ε₂. The loss matters least at 1.32 eV, where ε is −16 + 9.9i across c and 11 + 4.1i along c. Its lower end is set by the positive ε₁, and just beyond it ε is 5.8 + 6.1i along c. Its upper end is set by the negative ε₁, and just beyond it ε is −5.1 + 5.2i across c."]}, "run_times": {"this_property": ["r²SCAN single point with independent-particle optics (10 atoms, 294 k-points, 147-point k-mesh for the optics, 147 bands, k·p interpolation between the k-points): 2.4 min on 4 vCPUs (Intel Xeon)."]}}